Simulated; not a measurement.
{"formula": "C3H3O2N4I", "space_group": "P-1", "property": "orbital make-up of the electronic states", "method": {"name": "r²SCAN+rVV10, with Löwdin's projections of the states", "program": "our DFT code", "known_error": "In our tests on 61 crystals, our DFT code and VASP agreed within 0.05 eV on a centre and 1 point on a share nine times in ten, but another choice of orbitals often changes a share by 10 to 60% of itself, and typically moves a centre by 0.1 eV, or by 0.3 for an early metal's d and 0.7 for a metal's p."}, "notes": ["Our DFT code projects the states on free atoms' orbitals, made orthogonal by Löwdin's method, and our own script averages over energy, so counts and shares are approximate.", "A shell's centre is the mean energy of the middle 80% of its filled states, over all its element's atoms, and its marks are the means around their 10% and 90% points. Its count includes its share of the bonds, so a formally empty shell has one too.", "What a shell has below the lowest energy that is counted, as in the 2s bands of N, O and F, is left out, so its count can be short.", "Energies are from the valence-band top, and states are counted down to −12 eV. A shell may have gaps between its marks, so its centre is a mean and needn't be a level. Weight in a distant band can pull a mark far out, and the centre too.", "The shares of the highest filled and the lowest empty state are means over any states that are degenerate with them. Those within 0.3 eV can differ, since a flatter band nearby can outweigh that state.", "The rest of the states lies in shells that aren't named, such as most elements' outer s, or in no orbital, as between the atoms.", "These states are calculated without spin–orbit coupling, which would split I 5p.", "The remaining notes are on the crystal's structure and ground state.", "In a crystal of molecules, the gap in r²SCAN+rVV10 was typically 35 to 45% narrower than by G₀W₀ in our tests."], "values": {"filled_shells": {"C 2p": {"electrons_per_atom": 2.6, "centre_eV": -5.19, "lower_mark_eV": -9.6, "upper_mark_eV": -1.7}, "H 1s": {"electrons_per_atom": 0.6, "centre_eV": -5.26, "lower_mark_eV": -9.0, "upper_mark_eV": -2.9}, "O 2p": {"electrons_per_atom": 4.4, "centre_eV": -3.56, "lower_mark_eV": -8.4, "upper_mark_eV": -1.3}, "N 2p": {"electrons_per_atom": 2.7, "centre_eV": -5.27, "lower_mark_eV": -9.5, "upper_mark_eV": -1.6}, "I 5p": {"electrons_per_atom": 4.7, "centre_eV": -1.63, "lower_mark_eV": -5.2, "upper_mark_eV": -0.3}}, "shares_within_0.3_eV_of_the_valence_band_top_percent": {"I 5p": 73, "N 2p": 12, "C 2p": 8, "O 2p": 5, "the rest": 1}, "shares_within_0.3_eV_of_the_conduction_band_bottom_percent": {"O 2p": 45, "N 2p": 38, "C 2p": 11, "I 5p": 2, "the rest": 3}, "shares_of_the_highest_filled_state_percent": {"I 5p": 74, "N 2p": 12, "C 2p": 7, "O 2p": 4, "the rest": 2}, "shares_of_the_lowest_empty_state_percent": {"O 2p": 45, "N 2p": 38, "C 2p": 13, "I 5p": 1, "the rest": 3}}, "structure": {"cell": {"a": 6.818, "b": 7.135, "c": 7.844, "alpha": 70.89, "beta": 64.19, "gamma": 84.54}, "sites": [["C", "2i", 0.1853, 0.2748, 0.4248], ["C", "2i", 0.2441, 0.1472, 0.7389], ["C", "2i", 0.2685, 0.9533, 0.8417], ["H", "2i", 0.0144, 0.3106, 0.4867], ["H", "2i", 0.2173, 0.2106, 0.3079], ["H", "2i", 0.2914, 0.407, 0.3666], ["O", "2i", 0.2609, 0.9959, 0.1186], ["O", "2i", 0.3163, 0.702, 0.0846], ["N", "2i", 0.2278, 0.126, 0.5808], ["N", "2i", 0.2409, 0.9343, 0.5856], ["N", "2i", 0.2663, 0.8303, 0.7439], ["N", "2i", 0.2846, 0.8785, 0.0265], ["I", "2i", 0.2411, 0.4184, 0.78]], "relaxed_in": "r²SCAN+rVV10", "starting_structure": "a measured one from the Crystallography Open Database"}, "ground_state": {"method": "r²SCAN+rVV10", "program": "our DFT code", "energy_above_hull_meV_per_atom": 571, "magnetic_order": "none"}, "run_times": {"this_property": ["Our DFT code, r²SCAN+rVV10 single point with density of states (26 atoms, 80 k-points, 810-point k-mesh for the density of states): 81 s on 16 vCPUs (AMD EPYC)."]}}